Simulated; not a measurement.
{"formula": "Ca6Al7O16", "space_group": "I-43d", "property": "barrier to an atom's migration", "of": {"atom": "Ca", "mechanism": "vacancy", "path": "the easiest"}, "method": {"name": "r²SCAN in a supercell, on paths from nudged elastic bands in the learned potential PET-MAD", "program": "The DFT code, with UPET 0.3.1 and ASE 3.30 for the paths", "known_error": ""}, "notes": ["The barrier is the least energy, above the lowest form of one isolated vacancy, at which the hops that were found join into an endless path. The energy to make the vacancy, its binding to other defects, and zero-point motion are left out.", "The supercell has 58 atoms and repeats every 10.4 Å, with the crystal's lattice held. The vacancy is neutral, since the crystal is a metal.", "The potential's own figures come from structures that the learned potential PET-MAD relaxed and DFT didn't. The potential was trained on r²SCAN.", "The search follows a limited number of forms and hops, and can miss a lower path.", "Fixed settings of the search for hops, unless a run says otherwise: BFGS relaxes the defect's forms to 0.015 eV/Å or for 150 steps, whichever comes first. Each hop is first relaxed halfway along, in up to 5 of the roomiest ways past the atoms in between. Only hops that may bear on a barrier, and a few more, get a band, by one of those ways. Another way gets one only if its middle lies below that band's top, so a lower way can be missed. A band starts with 5 to 9 images between its ends, and has springs of 1 eV/Å² and the improved tangent. FIRE moves it to 0.3 eV/Å or for 25 steps, and then, with its top image climbing and looser limits for the others, to 0.04 eV/Å or for 80 steps. A band that passes a resting place is split there. A top image that hasn't settled is then moved on its own, by BFGS. A hop is given up if its ends relax to other places, if over 0.12 eV/Å is left on its top image, or if an atom jumps over 2.2 Å between images. In a larger cell BFGS relaxes each form and saddle to 0.01 eV/Å or for 110 steps, with a saddle kept from moving along its unstable mode, or along its band if none is found. It counts as lost there if its fastest atom's distance to one of its 4 nearest neighbours changes by over 0.3 Å. Any band still running 120 minutes into the search is stopped, and so is any relaxation at 180 minutes.", "Fixed settings of the denser bands in PET-MAD: up to 12 hops that still have no saddle, and may decide the easiest path or the barrier that was asked for, get such bands from two starts, and keep the lower. Those have 7 to 35 images between their ends, whatever number the run has set, and springs of 5 eV/Å². FIRE moves them whole for up to 250 steps, and only then do their top images climb, by BFGS. They are given up 220 minutes into the search, and in this potential the search's other two limits on time are 180 minutes longer than usual.", "Fixed settings of DFT's correction of a hop: it takes up to 10 quasi-Newton steps, which start from the potential's force constants and move no atom over 0.2 Å. They end once the next is predicted to change the energy by under 0.02 eV, or 0.06 after the last that is allowed, and that change is added. A saddle whose first forces reach 0.15 eV/Å (rms) is also tested by a step off it, if any step is left."], "caution": "Some of these results are doubtful; see the notes after them.", "values": {"barrier_eV": 1.64, "path_crosses_the_crystal": "in all three directions", "hops_calculated_in_DFT": [{"between": "two Ca sites", "length_Å": 3.68, "saddle_above_the_lowest_form_eV": 1.64}], "neighbours_of_the_moving_atom": {"at_the_limiting_saddle": "3 O at 2.12 to 2.45 Å and 4 Al at 3.03 to 3.52 Å", "nearest_other_atom_there": "O at 3.37 Å", "nearest_O_there_had_they_not_moved": "1.74 to 3.05 Å", "nearest_O_when_it_is_on_its_lattice_site": "6 at 2.37 to 2.49 Å"}, "by_the_learned_potential_alone": {"barrier_without_size_correction_eV": 1.66, "energies_along_the_limiting_hop_without_size_correction_eV": [0.0, 0.24, 0.71, 1.33, 1.62, 1.66, 1.3, 0.39, 0.01], "limiting_hop_bows_by_Å": 0.9}}, "structure": {"cell": {"a": 11.996}, "sites": [["Ca", "24d", 0.1119, 0, 0.25], ["Al", "12a", 0.375, 0, 0.25], ["Al", "16c", 0.233, 0.233, 0.233], ["O", "16c", 0.0661, 0.0661, 0.0661], ["O", "48e", 0.0353, 0.0558, 0.65]], "relaxed_in": "r²SCAN", "starting_structure": "a calculated one from the Materials Project"}, "ground_state": {"method": "r²SCAN", "program": "dft", "energy_above_hull_meV_per_atom": 0, "magnetic_order": "none"}, "notes_on_the_results": {"notes": ["The barrier isn't corrected for the strain between the defect and its periodic copies, which is often worth 0.1 eV. The potential's correction, from a cell of 232 atoms (17.0 Å), wasn't applied, since not every form and saddle could be followed into that cell.", "On the potential's vacancy and saddle, r²SCAN found forces of 0.12 eV/Å (rms). Relaxing them in r²SCAN moved atoms by up to 0.07 Å. That took 1 step for the vacancy and 1 step for the saddle.", "In the supercell the potential has 1.66 eV for the saddle that limits its own easiest path, and on the same structures, with no atom moved, a second potential, PET-OMat, has 1.47 eV.", "The remaining notes are on the crystal's structure and ground state.", "The ground state's Fermi level lies about 0.9 eV above a gap of about 4.0 eV, with 2 electrons between them for every 58 atoms."]}, "run_times": {"this_property": ["The learned potential PET-MAD, relaxations and nudged elastic bands for a vacancy's hops, then single points of the smaller cell in PET-OMat (57 atoms, at least 1 path, minima and saddles relaxed again with 231 atoms): 3.1 min on 16 vCPUs (Intel Xeon).", "The learned potential PET-MAD, finite-difference Hessian to precondition DFT's steps, 2 runs (57 atoms): 36 to 38 s each on 4 vCPUs (Intel Xeon).", "r²SCAN single point, 4 runs (57 atoms, 4×4×4 k-mesh): 49 s to 2.0 min each on 16 vCPUs (Intel Xeon), summing to 5.3 min.", "Together these used 2.3 vCPU-hours."]}}